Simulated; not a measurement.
{"formula": "LiTl2CuTe2", "space_group": "Ibam", "property": "band gap", "method": {"name": "HSE06, without phonons or spin–orbit coupling, but for the values that name the coupling", "program": "dft", "known_error": "In our tests on 56 compounds of Tl, Pb or Bi, HSE06 without spin–orbit coupling missed the measured gap by 0.5 eV on average, and was usually too wide."}, "notes": ["HSE06's band edges were sought on its k-mesh, at points where the ground state's bands lie at or near their edges, and where its own levels pointed to a narrower gap. So a place that symmetry doesn't fix is usually taken from those bands, and is only rough.", "The change that spin–orbit coupling makes to the gap is from HSE06 made self-consistent with it.", "In our tests on 16 gaps under 4 eV, HSE06 with the coupling was 0.2 eV narrower than measured on average, and it can be 1 eV narrower in an ionic crystal.", "Coordinates of k are in the reciprocal axes of the conventional cell."], "values": {"band_gap_eV": 0.93, "gap_type": "indirect", "valence_top_at": "near k = (0.39, 0, 0.38)", "conduction_bottom_at": "near k = (0, 0, 0.33)", "least_direct_gap_eV": 1.0, "least_direct_gap_at": "near k = (0, 0, 0.32)", "band_gap_with_spin_orbit_eV": 0.78, "least_direct_gap_with_spin_orbit_eV": 0.86}, "structure": {"cell": {"a": 6.507, "b": 15.294, "c": 6.501}, "sites": [["Li", "4a", 0, 0, 0.25], ["Tl", "8j", 0.247, 0.3304, 0], ["Cu", "4b", 0.5, 0, 0.25], ["Te", "8j", 0.2365, 0.5973, 0]], "relaxed_in": "r²SCAN+rVV10", "starting_structure": "a calculated one from the Alexandria database"}, "ground_state": {"method": "r²SCAN+rVV10", "program": "dft", "energy_above_hull_meV_per_atom": 50, "band_gap_eV": 0.67, "band_gap_with_spin_orbit_eV": 0.53, "magnetic_order": "none"}, "notes_on_the_results": {"notes": ["The coupling changes the ground state's gap by at most a third, and on average narrows its direct gaps by under a third of the least one, so the bands are taken not to be inverted by it."]}, "run_times": {"this_property": ["HSE06 single point with band energies, 3 runs (12 atoms): from 25 s (16 k-points, bands at 10 k-points) to 39 s (48 k-points, bands at 9 k-points) on 16 vCPUs (Intel Xeon), summing to 99 s.", "HSE06 single point, 3 runs (12 atoms): from 19 s (16 k-points) to 35 s (48 k-points) on 16 vCPUs (Intel Xeon), summing to 75 s.", "HSE06+SOC single point with band energies (12 atoms, 32 k-points, bands at 3 k-points): 2.6 min on 32 vCPUs (Intel Xeon).", "Together these used 2.2 vCPU-hours."]}}